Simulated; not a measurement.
{"fragment": "SiH3Cl", "formula": "SiH3Cl", "covered_by": "CO*, 4 in the cell, or 3.0 a nm²", "face": "Mo₃Si(110)", "about": "Part of a network of reactions for the thermal atomic layer deposition of Mo3Si on itself. The slab was cut from the crystal at rev-vdW-DF2's lattice (a = 4.891 Å), and is 6.7 Å thick, with its lowest 44% of atoms held and Si outermost. In rev-vdW-DF2 it had the lowest surface energy of 15 endings of 5 low-index faces that aren't polar, each in its smallest cell, at chemical potentials midway between those of the film's equilibria with its two neighbouring solids. In rev-vdW-DF2's tests of this slab with Cl, CO and an adatom, a finer k-mesh than the energies' moved an energy of adsorption by up to 0.008 eV (0.5%), a wider cell (where the site was the same) by 0.005 eV (0.3%), and more held layers by 0.05 eV (3.1%), where the percentages are of those energies' mean size.", "method": "Plane-wave PAW DFT in our DFT code. rev-vdW-DF2 made the structures and vibrations, from starts that learned potentials proposed, and r²SCAN+rVV10, optB88-vdW and RPBE are single points on those structures. optB88-vdW is close kin to rev-vdW-DF2, so their agreement shows little. RPBE has no dispersion, so it binds large fragments too weakly, to the slab and to each other. A star marks what is adsorbed. Energies are electronic, with no zero-point energy unless they say so. PET-MAD ran with D3 dispersion. The slab is Mo48Si24, with its lowest 32 atoms held, in a cell of 1.35 nm² by 25 Å, with a dipole correction. Its k-mesh is 2×2 shifted for structures and 3×3 shifted for energies, which are extrapolated from a Gaussian smearing of 0.2 eV. Each energy had a search for lower electronic states. rev-vdW-DF2's also tested for a magnet, and the other methods have spin only where it found one. In a bond or a structure the slab's atoms are marked (s) and the layer's (l), and z is from the slab's highest atom under the layer alone. Atoms count as bonded within 1.22 times the sum of their covalent radii plus 0.1 Å, and hollows of different stacking aren't told apart. Wavenumbers are with the slab held still, so by the reduced mass the stretch of a bond to one of its atoms is too low, by up to about half where that atom is much the lighter. The layer is held still too, so the stretch of a heavy atom's bond to one of its light atoms can be several times too low. The layer's copies are spectators, and whatever the equation names is added to them. Every structure has that same count, which stay whole on the slab but are arranged anew, and its energy is taken against the layer alone, as its own search arranged it, which needn't be the lowest way. What is added can squeeze the spectators into the rest of a small cell, which can cost more than on a wide face at this coverage. Only a metal atom that is added, bare or in a complex, may bond to spectators, and not if one of its ligands is their like. Any other bond to one counts as another species, and so as another step. Whether such a layer would form, or last at a process's temperature, isn't tested here.", "the_layer_alone_in_rev-vdW-DF2": {"copies_by_their_bonds": {"C to 1 Mo": 4}}, "known_errors": ["Against 9 binding energies of H, O and small molecules on Ru, Rh and Ir, derived from measurements, the mean absolute error was 0.33 eV (29% of the mean size) in rev-vdW-DF2, 0.49 (43%) in r²SCAN+rVV10, 0.33 (29%) in optB88-vdW and 0.29 (25%) in RPBE. In rev-vdW-DF2, all of them were too strong. RPBE's error is mostly that of NH₃ and two alkanes, which it binds too weakly or not at all. In rev-vdW-DF2, 7 differences between them of over 0.2 eV (0.61 on average) were 25% off, and 100% had the right sign. So rev-vdW-DF2 missed our pass mark (0.2 eV and 25%, with differences under 50% off and 85% right in sign). Trends between faces are barely tested. No measured case had a halogen, a precursor or a large ligand, or was on Mo or a compound.", "That check is of clean faces. Among spectators only two values were checked, water's binding among O on Ru and CO's barrier to burning among O on Rh (with 0.44 of a layer, against the measured 0.5), and the mean absolute error was 0.18 eV (20% of the mean size) in rev-vdW-DF2, 0.33 (37%) in r²SCAN+rVV10, 0.18 (21%) in optB88-vdW and 0.27 (30%) in RPBE. These are too few for a pass.", "A lower arrangement may exist. A fragment that is no step's reactant has seldom had such a start.", "Of 161 random states and tops on covered faces, a search twice as long from another seed found one lower by over 0.1 eV for 29 (18%), by 1.12 eV at most, and only a higher one for 25. It found one for 1 of the 2 that had none.", "In 14 random cases with no spin in the narrower cells, VASP's r²SCAN+rVV10 gave the saddles' heights over their two ends within 0.008 eV of this program's on average (1.0% of their mean size), and 0.04 eV at worst."], "search": "The learned potential PET-MAD relaxed 56 starts, and then 32 changes to the lowest. The starts brought the free molecule down onto the layer or into a hole in it, or took its poses from the clean face, so a lower form may lie behind a barrier. Another learned potential relaxed the lowest again. DFT relaxed 6 of the proposed structures.", "reaction": "SiH3Cl(g) → SiH3Cl*", "its_energy_eV": {"covered": {"rev-vdW-DF2": -1.52, "r²SCAN+rVV10": -1.64, "optB88-vdW": -1.39, "RPBE": -0.78, "range": "0.86 eV, 65% of their mean size (0.25 eV without RPBE)", "signs": "agree"}, "clean": {"rev-vdW-DF2": -1.57, "r²SCAN+rVV10": -1.69, "optB88-vdW": -1.43, "RPBE": -0.9}}, "rise_from_the_clean_face_eV": {"rev-vdW-DF2": 0.05, "r²SCAN+rVV10": 0.05, "optB88-vdW": 0.04, "RPBE": 0.11, "range": "0.07 eV, of values near zero (0.01 eV without RPBE)", "signs": "agree"}, "entrance": "PET-MAD pressed the molecule through the layer onto the slab and lifted it off in several ways, and DFT relaxed only the highest point of the lowest one or two, with the height of its centre held and springs that keep its bonds from stretching far, which can raise it. A point whose layer then moved by over 0.8 Å is passed over, so the easiest way in may be lower. It lay 3.7 Å from the slab, and at -0.24 eV against the free molecule in rev-vdW-DF2. So no clear barrier over the gas was seen, but the potential may hide one further in.", "in_rev-vdW-DF2": {"bonded": "Si to 2 Mo and 2 Si; H to 1 Mo (×2)", "bonded_on_the_clean_face": "Si to 2 Mo and 2 Si; H to 1 Mo (×2)", "bonds_to_the_slab_Å": {"Si1–Mo(s)": [2.61, 2.63], "Si1–Si(s)": [2.74, 2.75], "H2–Mo(s)": [1.82], "H3–Mo(s)": [1.82]}, "own_bonds_Å": {"Si1–H2": 1.71, "Si1–H3": 1.7, "Si1–H4": 1.49, "Si1–Cl5": 2.12}, "bader_charge_e": -0.4, "bader_charges_e": {"Si1": 1.96, "H2": -0.51, "H3": -0.51, "H4": -0.62, "Cl5": -0.72}, "work_function_eV": {"the_layer_alone": 5.27, "with_it": 5.35}, "wavenumbers_cm-1": "63 73 138 203 276 452 557 633 724 776 1102 1159 1525 1545 2142", "to_the_nearest_spectators_Å": ["Si1–C(l) 3.76", "Cl5–O(l) 4.47", "H3–C(l) 4.77"], "structure_Å": "Si1 0.00 0.00 1.68; H2 0.54 -1.59 1.40; H3 -0.53 1.59 1.36; H4 -1.08 -0.29 2.67; Cl5 1.60 0.51 2.98; Mo(s) 0.42 -1.49 -0.41; Mo(s) -0.38 1.51 -0.45; Si(s) -2.01 -0.70 -0.04; Si(s) 2.04 0.63 -0.06; C(l) -3.53 1.29 1.59; O(l) 4.34 4.03 2.73; C(l) -4.39 4.38 1.59"}, "run_times": ["a search for a fragment's layers with the learned potential PET-MAD (112 atoms): 2,717 s on 16 vCPUs (AMD EPYC).", "anneals by molecular dynamics, and relaxations with a learned potential, and not DFT (80 atoms): 145 s on one shared H100.", "relaxations with a learned potential, and not DFT, 2 runs (80 to 85 atoms): 1 to 2 s each on one shared H100.", "rev-vdW-DF2 relaxation of a slab in our DFT code, 10 runs (80 to 85 atoms): 59 to 487 s each on 16 vCPUs (AMD EPYC, Intel Xeon).", "rev-vdW-DF2 single point on a slab in our DFT code, with a search for lower electronic states, 7 runs (80 to 85 atoms): 67 to 543 s each on 16 vCPUs (AMD EPYC, Intel Xeon).", "a search for a fragment's poses with the learned potential PET-MAD (77 atoms): 253 s on 16 vCPUs (AMD EPYC).", "a search for a fragment's poses among spectators with the learned potential PET-MAD (85 atoms): 493 s on 16 vCPUs (Intel Xeon).", "r²SCAN+rVV10 single point on a slab in our DFT code, with a search for lower electronic states, 4 runs (80 to 85 atoms): 138 to 592 s each on 16 vCPUs (AMD EPYC, Intel Xeon).", "optB88-vdW single point on a slab in our DFT code, with a search for lower electronic states, 4 runs (80 to 85 atoms): 57 to 81 s each on 16 vCPUs (AMD EPYC, Intel Xeon).", "RPBE single point on a slab in our DFT code, with a search for lower electronic states, 4 runs (80 to 85 atoms): 37 to 67 s each on 16 vCPUs (AMD EPYC, Intel Xeon).", "rev-vdW-DF2 force constants of an adsorbate by finite differences in our DFT code (85 atoms): 438 s on 16 vCPUs (AMD EPYC).", "rev-vdW-DF2 relaxation with a molecule's height held in our DFT code, with the learned potential PET-MAD choosing the steps, 2 runs (85 atoms): 182 to 227 s each on 16 vCPUs (AMD EPYC, Intel Xeon)."]}